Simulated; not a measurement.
{"material": "ZnO with Ca on 25% of the cation sites, as a (0001) film at +3% biaxial strain", "wanted": "its permittivity, stiffness and piezoelectric constants", "series": ["ZnO with 12 X on cation sites, in a cell of 48 formula units, as a film at +3% strain: the element X changes", "ZnO with n Ca on cation sites, in a cell of 48 formula units, as a film at +3% strain: the number n changes", "ZnO with 12 Ca on cation sites, in a cell of 48 formula units, as a film: the strain changes"], "method": "Plane-wave PAW DFT in our DFT code, at 0 K, in a neutral periodic cell of 48 formula units, Zn36Ca12O48, with a smooth cutoff centred at 570 eV (510 in HSE06). Structures were searched with the learned potential PET-MAD, and relaxed on the forces of r²SCAN+rVV10. The cations are in one fixed quasi-random arrangement. The film is a bulk cell with no surfaces, whose plane is held at this strain from the same composition's stress-free wurtzite phase (positive is tensile). Its height is free. Values in r²SCAN, PBEsol and LDA are each relaxed again in that functional, on its own lattice. Gaps are between the last filled and the first empty level on four k-points that include Γ, after a search for lower electronic states, and HSE06's are on the r²SCAN+rVV10 structures. Optical permittivities and Born charges are by perturbation theory, on k-points that our DFT code refines. The ions' harmonic response, the stiffness and the Berry phases are by finite differences on a shifted 2×2×2 k-mesh.", "definitions": "Permittivities are relative and at fixed strain, stiffnesses are at fixed field, and piezoelectric constants are the proper ones. All are those of one domain, with no part from moving walls, hopping defects or a change of phase. Axis 3 is c, from a cation to the anion that it bonds along c, and the tensors are averaged about it. d33f = e33/C33 and e31f = e31 − e33·C13/C33 are a clamped film's, kt² = e33²/(e33² + ε₀·ε33·C33), and the sound speed is the longitudinal one at open circuit. Stiffnesses are the slopes of the stress in the strained state, and C13 is that of σ3. The effective polar frequency is that at which one vibration with all the Born charges' strength would give the ions' part of the permittivity. The shifts are means along axis 3, for a field or a strain along it, and linearity is tested only there. Coordinations are Hoppe's effective ones.", "known_errors": ["Mean errors of r²SCAN+rVV10 against measurements at room temperature, with marks that were set beforehand: undoped wurtzites' stiffness, 5% on 15 values (mark 10%); undoped wurtzites' piezoelectric constants, 17% on 6 values (mark 20%); undoped wurtzites' static permittivity, 8% on 5 values (mark 15%); d33 in wurtzite alloys other than AlScN, 57% on 4 values (mark 30%), which misses; their gain in d33, 37% on 6 changes with doping (mark 50%); wurtzites' optical permittivity, 12% on 11 values (mark 10%) and 37% on 5 changes with doping (mark 50%), which misses.", "For ZnO and its alloys alone, the sizes were off by these amounts: static permittivity +12 to +18% (2 values); constants e +9 to +43% (3 values); constants d +71 to +122% (2 values); stiffness −19 to +14% (5 values); optical permittivity +13 to +20% (7 values).", "Most alloys' measured values are films' or resonators', and laboratories differ by up to about half, so that error may not all be the method's. Strained films, GaN's piezoelectric constants and hosts other than AlN, GaN and ZnO weren't checked against measurements.", "Against denser k-meshes, in three alloys, the semilocal permittivities, stiffnesses and e33 moved by 0.2% at most, and the shears' e by under 2%.", "In 8 polar cells VASP, along our DFT code's patterns of shifts, differed on average by 12.6% in the ions' part of ε33, 1.2% in e33 and 0.3% in C33.", "In 12 nitride alloys, the standard deviation between two or three quasi-random arrangements was 0 to 8% in e33, 1 to 12% in d33f and 0 to 5% in ε33."], "phases": {"wurtzite": {"static_permittivity_33": {"r²SCAN+rVV10": 11.44, "r²SCAN": 11.52, "PBEsol": 12.44, "LDA": 11.76}, "static_permittivity_11": {"r²SCAN+rVV10": 9.01, "r²SCAN": 9.25, "PBEsol": 9.9, "LDA": 9.23}, "optical_permittivity_33": {"r²SCAN+rVV10": 3.96, "r²SCAN": 3.93, "PBEsol": 4.46, "LDA": 4.38}, "optical_permittivity_11": {"r²SCAN+rVV10": 4.0, "r²SCAN": 3.96, "PBEsol": 4.45, "LDA": 4.38}, "e33_C_per_m2": {"r²SCAN+rVV10": 2.09, "r²SCAN": 2.0, "PBEsol": 2.02, "LDA": 2.11}, "e31_C_per_m2": {"r²SCAN+rVV10": -0.43, "r²SCAN": -0.39, "PBEsol": -0.4, "LDA": -0.46}, "e15_C_per_m2": {"r²SCAN+rVV10": -0.3, "r²SCAN": -0.29, "PBEsol": -0.29, "LDA": -0.31}, "d33f_pm_per_V": {"r²SCAN+rVV10": 18.06, "r²SCAN": 17.04, "PBEsol": 17.7, "LDA": 16.97}, "e31f_C_per_m2": {"r²SCAN+rVV10": -2.13, "r²SCAN": -1.93, "PBEsol": -1.96, "LDA": -2.14}, "thickness_coupling_kt2_percent": {"r²SCAN+rVV10": 27.1, "r²SCAN": 25.0, "PBEsol": 24.5, "LDA": 25.5}, "C33_GPa": {"r²SCAN+rVV10": 116, "r²SCAN": 117, "PBEsol": 114, "LDA": 124}, "C11_GPa": {"r²SCAN+rVV10": 169, "r²SCAN": 166, "PBEsol": 162, "LDA": 179}, "C12_GPa": {"r²SCAN+rVV10": 109, "r²SCAN": 102, "PBEsol": 99, "LDA": 113}, "C13_GPa": {"r²SCAN+rVV10": 94, "r²SCAN": 90, "PBEsol": 88, "LDA": 99}, "C44_GPa": {"r²SCAN+rVV10": 45, "r²SCAN": 45, "PBEsol": 42, "LDA": 44}, "sound_speed_along_c_km_per_s": {"r²SCAN+rVV10": 5.75, "r²SCAN": 5.73, "PBEsol": 5.61, "LDA": 5.78}, "gap_eV": {"r²SCAN+rVV10": 1.86, "r²SCAN": 1.89, "PBEsol": 1.38, "LDA": 1.5, "HSE06": 3.09}, "lattice_constants_A": {"r²SCAN+rVV10": [3.472, 4.972], "r²SCAN": [3.48, 5.006], "PBEsol": [3.466, 5.01], "LDA": [3.423, 4.932]}, "what_explains_them_in_r²SCAN+rVV10": {"c_over_a": 1.432, "mean_u": 0.417, "least_and_most_buckling_of_a_column_A": [0.09, 0.51], "volume_per_cation_site_A3": 25.95, "density_g_per_cm3": 4.803, "by_element": {"Zn": {"coordination": 4.0, "bond_A": 1.998, "bader_charge_e": 1.27, "born_charge_11_33_e": [2.09, 2.06], "shift_against_O_pm_per_MV_per_cm": 0.46, "shift_against_O_pm_per_percent_of_strain": 1.83}, "Ca": {"coordination": 4.4, "bond_A": 2.257, "bader_charge_e": 1.54, "born_charge_11_33_e": [2.21, 2.38], "shift_against_O_pm_per_MV_per_cm": 0.6, "shift_against_O_pm_per_percent_of_strain": 2.06}, "O": {"coordination": 3.8, "bond_A": 2.035, "bader_charge_e": -1.34, "born_charge_11_33_e": [-2.12, -2.14]}}, "mean_stress_in_the_plane_GPa": 4.1, "effective_polar_frequency_11_33_per_cm": [370, 308], "ions'_part_of_the_permittivity_33": {"linear": 7.47, "between fields of ±1 MV/cm": 7.48}, "with_the_ions_clamped": {"e33_C_per_m2": -0.41, "C33_GPa": 226}, "ions'_part_of_e33_C_per_m2": {"linear": 2.5, "between strains of ±0.5%": 2.5}}}}, "changes": {"from": "ZnO with Ca on 25% of the cation sites, as a (0001) film at 0% biaxial strain", "the wurtzite phase's static permittivity along c": {"r²SCAN+rVV10": 1.1, "r²SCAN": 1.1, "PBEsol": 1.42, "LDA": 1.27, "methods_agree_on_the_sign": "yes"}, "the wurtzite phase's e33, in C/m²": {"r²SCAN+rVV10": 0.27, "r²SCAN": 0.24, "PBEsol": 0.31, "LDA": 0.27, "methods_agree_on_the_sign": "yes"}, "the wurtzite phase's d33 with its plane clamped, in pm/V": {"r²SCAN+rVV10": 4.66, "r²SCAN": 4.16, "PBEsol": 4.91, "LDA": 4.12, "methods_agree_on_the_sign": "yes"}, "the wurtzite phase's thickness coupling kt², in %": {"r²SCAN+rVV10": 6.0, "r²SCAN": 5.3, "PBEsol": 6.2, "LDA": 5.3, "methods_agree_on_the_sign": "yes"}, "the wurtzite phase's C33, in GPa": {"r²SCAN+rVV10": -20, "r²SCAN": -19, "PBEsol": -20, "LDA": -19, "methods_agree_on_the_sign": "yes"}}, "r²SCAN+rVV10_structure_of_the_wurtzite_phase": {"cell_A": [[10.415, 0.0, 0.0], [0.0, 12.026, 0.0], [0.0, 0.0, 9.944]], "fractional_positions": {"Zn": "0.9983 0.0076 0.0020; 0.1623 0.2510 0.0029; 0.9993 0.1634 0.2529; 0.1609 0.4107 0.2414; 0.9899 0.0031 0.5021; 0.1456 0.2546 0.5020; 0.9911 0.1702 0.7541; 0.1584 0.4169 0.7576; 0.0026 0.4987 0.9982; 0.0031 0.6729 0.2586; 0.1503 0.9194 0.2592; 0.9916 0.4967 0.5056; 0.1509 0.7529 0.5129; 0.9836 0.6605 0.7417; 0.1561 0.9237 0.7475; 0.3276 0.1755 0.2709; 0.5084 0.4063 0.2687; 0.5133 0.2447 0.5011; 0.3352 0.4956 0.0107; 0.4980 0.7479 0.9983; 0.5124 0.9231 0.2609; 0.5138 0.7491 0.5064; 0.5041 0.9109 0.7462; 0.8376 0.2455 0.0017; 0.6729 0.1570 0.2629; 0.6773 0.9963 0.5136; 0.8340 0.2513 0.5061; 0.6783 0.1647 0.7483; 0.8414 0.4162 0.7619; 0.6650 0.5016 0.9978; 0.8388 0.7491 0.0028; 0.8385 0.9205 0.2562; 0.6853 0.5049 0.5081; 0.8314 0.7504 0.4999; 0.6811 0.6724 0.7619; 0.8467 0.9133 0.7469", "Ca": "0.1425 0.7525 0.9784; 0.3308 0.0020 0.0096; 0.5049 0.2597 0.0059; 0.3324 0.9905 0.4819; 0.3224 0.1677 0.7288; 0.5114 0.4208 0.7261; 0.3260 0.6738 0.2381; 0.3215 0.4917 0.4758; 0.3324 0.6689 0.7371; 0.6794 0.9914 0.9824; 0.8416 0.4115 0.2338; 0.6694 0.6710 0.2320", "O": "0.9973 0.0043 0.2042; 0.1630 0.2458 0.2074; 0.9920 0.1640 0.4537; 0.1350 0.4075 0.4395; 0.9964 0.0095 0.7016; 0.1379 0.2610 0.7008; 0.0002 0.1698 0.9557; 0.1674 0.4173 0.9632; 0.0204 0.5160 0.1969; 0.1486 0.7656 0.2037; 0.9954 0.6622 0.4609; 0.1397 0.9096 0.4584; 0.9985 0.4988 0.7062; 0.1413 0.7570 0.7185; 0.9713 0.6490 0.9399; 0.1512 0.9322 0.9451; 0.3310 0.0051 0.2425; 0.5025 0.2412 0.2355; 0.3269 0.1854 0.4753; 0.5231 0.4126 0.4738; 0.3327 0.9798 0.7093; 0.5179 0.2378 0.7038; 0.3217 0.1797 0.9543; 0.4995 0.4369 0.9499; 0.3375 0.4800 0.2247; 0.4973 0.7725 0.1983; 0.3298 0.6852 0.4784; 0.5254 0.9090 0.4604; 0.3140 0.4887 0.6980; 0.5240 0.7497 0.7060; 0.3360 0.6595 0.9780; 0.4982 0.9018 0.9439; 0.6727 0.9986 0.2107; 0.8328 0.2292 0.2025; 0.6752 0.1593 0.4643; 0.8335 0.4128 0.4595; 0.6760 0.9963 0.7183; 0.8338 0.2558 0.7066; 0.6822 0.1723 0.9473; 0.8349 0.4134 0.9702; 0.6518 0.4883 0.1978; 0.8525 0.7622 0.2030; 0.6718 0.6638 0.4573; 0.8341 0.9140 0.4574; 0.6973 0.5144 0.7107; 0.8342 0.7547 0.6990; 0.6696 0.6691 0.9704; 0.8613 0.9032 0.9458"}}, "run_times": ["one phase's search with PET-MAD, and its r²SCAN+rVV10 relaxations in our DFT code, 2 runs (96 atoms): 131 to 190 s each on 8 vCPUs (AMD EPYC, Intel Xeon).", "one phase's r²SCAN+rVV10 relaxations in our DFT code as a clamped film, with starts and steps from PET-MAD (96 atoms): 189 s on 8 vCPUs (Intel Xeon).", "r²SCAN+rVV10 relaxations and responses to fields and strains, for 1 phase, in our DFT code (96 atoms): 111 s on one H100.", "the phases relaxed again in r²SCAN, in our DFT code, with steps from PET-MAD (96 atoms): 211 s on 8 vCPUs (Intel Xeon).", "r²SCAN relaxations and responses to fields and strains, for 1 phase, in our DFT code (96 atoms): 75 s on one H100.", "the phases relaxed again in PBEsol, in our DFT code, with steps from PET-MAD (96 atoms): 153 s on 8 vCPUs (Intel Xeon).", "PBEsol relaxations and responses to fields and strains, for 1 phase, in our DFT code (96 atoms): 71 s on one H100.", "the phases relaxed again in LDA, in our DFT code, with steps from PET-MAD (96 atoms): 312 s on 8 vCPUs (Intel Xeon).", "LDA relaxations and responses to fields and strains, for 1 phase, in our DFT code (96 atoms): 61 s on one H100.", "HSE06 single points in our DFT code, with a search for lower electronic states (96 atoms): 15 s on one H100."]}